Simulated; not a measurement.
{"formula": "YNi", "space_group": "Pnma", "property": "relaxed structure and ground state", "method": {"name": "r²SCAN", "program": "ABINIT 10.8.3", "in_general": "The crystal is relaxed with density functional theory in ABINIT, a plane-wave PAW code, using r²SCAN, a meta-GGA functional, with spin. DFT starts from a learned potential's guess (PET-MAD or PET-OMat) where that lies near the starting structure, and from the starting structure too where the guess goes far. A few collinear magnetic orders are tried wherever a moment survives, and the relaxation keeps the starting symmetry unless such an order lowers it. All this is at 0 K, for perfectly ordered crystals, without zero-point energy, spin–orbit coupling, a Hubbard U or long-range dispersion forces. ABINIT's PAW files are the JTH set, which was made with PBE."}, "values": {"volume_Å3_per_atom": 20.1, "density_g_per_cm3": 6.1, "formation_energy_eV_per_atom": -0.386, "band_gap_eV": 0.0, "magnetic_order": "none"}, "structure": {"cell": {"a": 7.19, "b": 4.085, "c": 5.476}, "sites": [["Y", "4c", 0.1802, 0.25, 0.1313], ["Ni", "4c", 0.0359, 0.25, 0.6188]], "relaxed_in": "r²SCAN", "starting_structure": "a measured one from the Crystallography Open Database", "before_relaxation": {"space_group": "Pnma", "cell": {"a": 7.156, "b": 4.124, "c": 5.515}, "sites": [["Y", "4c", 0.1798, 0.25, 0.1325], ["Ni", "4c", 0.0357, 0.25, 0.6233]]}}, "measured": ["Measured at an unlisted temperature: a = 7.156 Å, b = 4.124 Å and c = 5.515 Å (Klepp and Parthé, Acta Crystallographica B 36, 3093, 1980; COD 2106095). The relaxed volume is 1.2% smaller. In the measured cell, the relaxed fractional coordinates put every atom within 0.03 Å of its measured place."], "notes_on_the_results": {"notes": ["Relaxed YNi: space group Pnma, 8 atoms in the primitive cell, 20.10 Å³ per atom, 6.10 g/cm³", "Neighbours: Y has 7 Ni at 2.86 to 2.99 Å and 6 Y (4 at 3.56 and 2 at 3.60 Å). Ni has 2 Ni at 2.48 Å (111° apart) and 7 Y at 2.86 to 2.99 Å.", "Formation energy: −0.386 eV per atom, from hcp Y (space group P6_3/mmc, ferromagnetic in r²SCAN, unlike the real metal; the moments lower it by about 40 meV per atom) and ferromagnetic fcc Ni (space group Fm-3m).", "Magnetism: no moments. No lower state came from starting with parallel or opposed spins.", "Band gap (r²SCAN): none, so it is a metal. The density of states at the Fermi level, averaged over about 0.1 eV, is 0.70 per eV per atom."]}, "run_times": {"this_calculation": ["ABINIT, r²SCAN single point, 11 runs: from 2.6 min (8 atoms, 36 k-points, spin-polarised, light settings) to 29 min (16 atoms, 72 k-points, spin-polarised, light settings) on 16 vCPUs, summing to 1.9 h.", "The learned potential PET-OMat, finite-difference Hessian to precondition DFT's relaxation (8 atoms): 14 s on 4 vCPUs (AMD EPYC).", "ABINIT, r²SCAN relaxation (8 atoms, 120 k-points, 2 steps): 4.2 min on 16 vCPUs (AMD EPYC).", "ABINIT, r²SCAN single point with band energies (8 atoms, 280 k-points, bands at 150 k-points): 15 min on 16 vCPUs (AMD EPYC).", "Together these used 35 vCPU-hours."]}}